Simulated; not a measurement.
{"formula": "NaCaSiO3(OH)", "space_group": "P2_1", "property": "point defect", "of": {"defect": "O vacancy", "site": ["O", "2a", 0.2885, 0.6928, 0.2884]}, "method": {"name": "r²SCAN supercell at one k-point, searched from several starting structures in PBEsol, corrected for its size, and set against HSE06's band edges", "program": "VASP 6.6.1, with our DFT code for the band edges and the permittivity, and pydefect 0.10.1 for the correction", "known_error": "Seven anion vacancies' levels were 0.6 eV from measured ones on average; formation energies were 0.5 eV off for Schottky and Frenkel pairs, nearly all in halides, and a like calculation of neutral oxygen vacancies was 0.8 eV off."}, "notes": ["The remaining notes are on the crystal's structure and ground state.", "The gap in r²SCAN is typically 20 to 30% too narrow, by our tests."], "caution": "Some of these results are doubtful; see the notes after them.", "values": {"host_band_gap_eV": 6.29, "stable_charges": [2, 0], "further_charges_may_be_stable": true, "transition_levels": [{"charges": "+2/0", "above_valence_band_eV": 2.15, "below_conduction_band_eV": 4.14}], "formation_energy_with_fermi_level_at_valence_band_top_eV": {"+2": -1.84, "+1": 0.89, "0": 2.47}, "formation_energy_with_fermi_level_in_mid_gap_eV": 2.47, "growth_for_these_energies": {"favours_the_defect": "most", "chemical_potentials_from_elements_at_0_K_eV": {"O": -2.0}, "in_equilibrium_with": ["H₂ gas at 1000 K and 1 bar", "solid Na₂SiO₃ from the Materials Project", "solid Ca₂SiO₄ from the Materials Project"]}, "opposite_growth": {"chemical_potentials_from_elements_at_0_K_eV": {"O": -1.1}, "in_equilibrium_with": ["O₂ gas at 1000 K and 1 bar"], "adds_to_formation_energy_eV": 0.91}}, "structure": {"cell": {"a": 5.4, "b": 7.033, "c": 5.453, "beta": 116.46}, "sites": [["Na", "2a", 0.1376, 0, 0.2572], ["Ca", "2a", 0.504, 0.2516, -0.007], ["H", "2a", 0.4603, 0.268, 0.4639], ["Si", "2a", 0.1566, 0.5116, 0.3737], ["O", "2a", 0.1755, 0.0024, 0.802], ["O", "2a", 0.2651, 0.5047, 0.7032], ["O", "2a", 0.2885, 0.6928, 0.2884], ["O", "2a", 0.2888, 0.315, 0.2948]], "relaxed_in": "r²SCAN", "starting_structure": "a measured one from the Crystallography Open Database"}, "ground_state": {"method": "r²SCAN", "program": "our DFT code", "energy_above_hull_meV_per_atom": 0, "magnetic_order": "none"}, "notes_on_the_results": {"notes": ["Charges from +2 to 0 were calculated, in a supercell of 96 atoms whose images lie 9.8 Å apart. There, at one mean-value k-point, away from Γ, VASP relaxed ten defect structures with PBEsol, and then, with r²SCAN, the best at each charge that the defect held. A relaxation stops, often at its first step in the second functional, once it is predicted to gain under 4 meV more in the first or 8 meV in the second, and that gain is counted. One that runs out of steps may have up to 50 meV left. The size correction (after Kumagai and Oba) uses a static permittivity of 6.8 to 12.1 by axis. Of three sites it is on the one that is lowest at a charge of +2, by 0.04 and 0.08 eV in PBEsol. Its other charges were started only there, and on another site its levels may differ. Of the four sites that O has, only three were calculated.", "Aligned by the mean electrostatic potential, HSE06's valence-band top lies 0.78 eV below r²SCAN's, and its conduction-band bottom 0.26 eV above r²SCAN's, whose gap is 5.25 eV with the supercell's settings. Unless it is said below, a deep level stays put while those edges move, so its depth changes by that edge's shift.", "The level (+2/0) takes more than one electron at once (negative U), and there the charge +1 lies 0.58 eV higher.", "At a charge of +2, its nearest H (at first 1.52 Å away) moves by under 0.05 Å on average, and its nearest Si (at first 1.63 Å away) moves about 0.55 Å outwards. At a charge of 0, one H atom nearby moves 1.7 Å, into the empty site, and then has 1 Si at 1.50 Å.", "No run was made at a negative charge, since the search stops where PBEsol shows no level of the defect's own for more electrons, so such a state isn't ruled out.", "H₂ and O₂ are taken as no richer than at 1000 K and 1 bar, and all else is at 0 K. With the Fermi level less than 0.92 eV above the valence-band top its energy is below zero, so it would form until it had pushed the Fermi level back.", "Only the nearest neighbours are listed, so longer bonds may be left out. HSE06 often makes so wide a gap too narrow, by a few tenths of an eV or, in the widest, by over 2 eV, so levels may lie further from one edge or both than is given, and one just inside the true gap may be missed. The edges' error also passes into the formation energies of charged states, and of those with a shallow or localised carrier."]}, "run_times": {"this_property": ["Our DFT code, r²SCAN single point (16 atoms, 48 k-points): 11 s on 4 vCPUs (Intel Xeon Platinum 8488C).", "Our DFT code, HSE06 single point with band energies (16 atoms, 32 k-points, bands at 1 k-point): 38 s on 16 vCPUs (AMD EPYC).", "Our DFT code, r²SCAN single point with band energies (16 atoms, 96 k-points, bands at 4 k-points): 22 s on 4 vCPUs (AMD EPYC).", "Our DFT code, r²SCAN DFPT Γ-point phonons, permittivity and Born charges with their ground state (16 atoms, 48 k-points, further k-points of its own for the field's response): 29 s on 16 vCPUs (AMD EPYC).", "pydefect, finite-size charge corrections, 9 runs: 2 to 6 s each on 4 vCPUs, summing to 36 s.", "Its runs, timed or not, include those on the perfect crystal, and any on an element, but not those behind its hull of competing phases."]}}